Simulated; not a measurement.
{"guest": "H", "face": "CoSi₂(111)", "about": "H in place of Si, from the face inwards. That bears on whether it gathers at the face of a growing film of CoSi2, or is buried in it. The face was cut from the crystal with a = 5.35 Å, with Si outermost. ", "method": "Plane-wave PAW DFT in VASP 6.6.1, with its usual datasets at 450 eV. rev-vdW-DF2 made the structures, from the proposals of the learned potential PET-MAD. RPBE, BEEF-vdW and r²SCAN+rVV10 are single points on those, with all lengths scaled to each one's own lattice. The face is an ideal one, in a small cell with no other defect, and energies are electronic unless they say otherwise. The slab is Co16Si32, 10.7 Å thick with its lowest 12 atoms held, in a cell of 0.50 nm² by 24.3 Å. Its k-mesh is 3×3 for structures and 5×5 for energies, which are extrapolated from a Gaussian smearing of 0.2 eV, and have a dipole correction. The slab's runs have no spin, and each state was tested for a magnet from one start in rev-vdW-DF2. Against rev-vdW-DF2's, lengths are +0.7% in RPBE, +0.2% in BEEF-vdW, -0.7% in r²SCAN+rVV10. The guest is counted from ½ H2, in the gas, and the atom that it replaces from solid Si, which needn't be in equilibrium with this compound.", "search": "One Si atom was replaced in each of 4 of its planes. At each site, PET-MAD relaxed 32 starts up to 1.5 Å off the site, and DFT the lowest one or two that stayed within 2.4 Å of it and left the other atoms on theirs. Any structure in which whole planes of the film had slid was set aside, even if lower, since these values are for the unfaulted film. The guest may be lower between the atoms, on top of the face, or where a neighbour has filled the site, none of which is sought here, and nor is any barrier.", "known_errors": ["Our check against measurements, mostly quoted ones, had only lone atoms in pure metals, with no halogen and only two on a lattice site. It added the interstitials' zero-point energies. For the deepest H's energy against the enthalpy of solution in the bulk, in 14 cases (H), rev-vdW-DF2 was off by a mean 0.11 eV (24% of their mean size), and by 21% in the changes between them, which met our mark. The first figure is 42% in RPBE, 52% in BEEF-vdW and 23% in r²SCAN+rVV10. For the face's state against the deepest, beside the enthalpy of segregation, in 15 cases (C, S, Si and H), rev-vdW-DF2 was off by a mean 0.29 eV (23% of their mean size), and by 56% in the changes between them, which missed our mark. The first figure is 25% in RPBE, 25% in BEEF-vdW and 30% in r²SCAN+rVV10. Those on a lattice site were off by 0.70 eV (50%) and 0.75 eV (79%), against measurements that we had marked beforehand as weak.", "In random samples, the differences between a case's states and tops moved by a mean 0.01 eV (1% of their mean size) and at most 0.10 eV, in 174 cases, with two more k-points each way in rev-vdW-DF2. Lone atoms' formation energies then moved by a mean 0.01 eV (1% of their mean size) and at most 0.14 eV, in 171 cases. The Bader charges' grid wasn't tested.", "Our DFT code, a second code with its own datasets, differed on the energies between states and tops by a mean 0.02 eV (1% of their mean size) and at most 0.14 eV, in 122 cases, and in r²SCAN+rVV10 by a mean 0.02 eV (1% of their mean size) and at most 0.15 eV, in 122 cases. It didn't repeat the formation energies.", "On lattice sites, a larger slab moved those differences in rev-vdW-DF2 by a mean 0.11 eV (13% of their mean size) and at most 0.53 eV, in 18 cases, and the formation energies by a mean 0.09 eV (5% of their mean size) and at most 0.59 eV, in 20 cases.", "Between the atoms, a larger slab moved those differences in rev-vdW-DF2 by a mean 0.08 eV (4% of their mean size) and at most 0.37 eV, in 9 cases, and the formation energies by a mean 0.05 eV (4% of their mean size) and at most 0.20 eV, in 9 cases.", "With three times the starts, on the same potential, 1 of 119 states and 1 of 15 tops were new or over 0.05 eV lower."], "sites": [{"site_under_the_outermost_atoms_Å": 0.0, "the_guest_lies": "at the side of the vacancy, whose own cost these energies include", "formation_energy_eV": {"rev-vdW-DF2": 1.45, "RPBE": 1.35, "BEEF-vdW": 1.37, "r²SCAN+rVV10": 1.46, "range": "0.11 eV, 8% of their mean size", "signs": "agree"}, "energy_over_that_at_6.1_Å_eV": {"rev-vdW-DF2": -0.69, "RPBE": -0.75, "BEEF-vdW": -0.81, "r²SCAN+rVV10": -0.87, "range": "0.18 eV, 23% of their mean size", "signs": "agree"}, "in_rev-vdW-DF2": {"move_off_the_site_Å": 1.0, "height_over_the_clean_face's_outermost_atoms_Å": -0.42, "nearest_neighbours_Å": {"Si": [1.7], "Co": [1.85, 1.86]}, "bader_charge_e": -0.41, "largest_move_of_a_film_atom_Å": 0.08, "it_and_its_neighbours_Å": "H 0.00 0.00 -0.42; Si 0.01 1.32 -1.48; Co -1.83 0.14 -0.71; Co 1.84 0.13 -0.71"}}, {"site_under_the_outermost_atoms_Å": 1.5, "the_guest_lies": "at the side of the vacancy, whose own cost these energies include", "formation_energy_eV": {"rev-vdW-DF2": 2.24, "RPBE": 2.25, "BEEF-vdW": 2.26, "r²SCAN+rVV10": 2.41, "range": "0.17 eV, 7% of their mean size", "signs": "agree"}, "energy_over_that_at_6.1_Å_eV": {"rev-vdW-DF2": 0.1, "RPBE": 0.15, "BEEF-vdW": 0.09, "r²SCAN+rVV10": 0.08, "range": "0.07 eV, 67% of their mean size", "signs": "agree"}, "in_rev-vdW-DF2": {"move_off_the_site_Å": 1.08, "height_over_the_clean_face's_outermost_atoms_Å": -1.02, "nearest_neighbours_Å": {"Si": [1.72], "Co": [1.81, 1.82]}, "bader_charge_e": -0.35, "largest_move_of_a_film_atom_Å": 0.16, "it_and_its_neighbours_Å": "H 0.00 0.00 -1.02; Si -1.16 0.67 0.06; Co -0.98 -1.51 -0.78; Co 0.82 1.60 -0.78"}}, {"site_under_the_outermost_atoms_Å": 4.5, "the_guest_lies": "at the side of the vacancy, whose own cost these energies include", "formation_energy_eV": {"rev-vdW-DF2": 2.09, "RPBE": 2.06, "BEEF-vdW": 2.12, "r²SCAN+rVV10": 2.28, "range": "0.22 eV, 10% of their mean size", "signs": "agree"}, "energy_over_that_at_6.1_Å_eV": {"rev-vdW-DF2": -0.05, "RPBE": -0.04, "BEEF-vdW": -0.05, "r²SCAN+rVV10": -0.05, "range": "0.01 eV, of values near zero", "signs": "agree"}, "in_rev-vdW-DF2": {"move_off_the_site_Å": 1.06, "height_over_the_clean_face's_outermost_atoms_Å": -5.2, "nearest_neighbours_Å": {"Si": [1.72], "Co": [1.74, 1.78]}, "bader_charge_e": -0.36, "largest_move_of_a_film_atom_Å": 0.2, "it_and_its_neighbours_Å": "H 0.00 0.00 -5.20; Si 0.00 1.42 -6.18; Co 0.00 -0.84 -6.72; Co 0.00 1.18 -3.87"}}, {"site_under_the_outermost_atoms_Å": 6.1, "the_guest_lies": "at the side of the vacancy, whose own cost these energies include", "formation_energy_eV": {"rev-vdW-DF2": 2.14, "RPBE": 2.1, "BEEF-vdW": 2.18, "r²SCAN+rVV10": 2.33, "range": "0.23 eV, 11% of their mean size", "signs": "agree"}, "in_rev-vdW-DF2": {"move_off_the_site_Å": 1.08, "height_over_the_clean_face's_outermost_atoms_Å": -5.52, "nearest_neighbours_Å": {"Si": [1.72], "Co": [1.75, 1.76]}, "bader_charge_e": -0.36, "largest_move_of_a_film_atom_Å": 0.24, "it_and_its_neighbours_Å": "H 0.00 0.00 -5.52; Si -1.20 0.70 -4.51; Co 0.76 -0.44 -4.02; Co -1.03 0.60 -6.83"}}], "doubts": ["Some of these results are doubtful; see the notes after them."], "notes_on_the_results": {"doubts": ["The state at 0.0 Å isn't the lowest that was found. A structure with the guest over 2.4 Å from the site lies 0.21 eV lower, in rev-vdW-DF2 on the structures' mesh, and such structures weren't sought for themselves.", "The state at 1.5 Å isn't the lowest that was found. A structure with the guest over 2.4 Å from the site lies 0.37 eV lower, in rev-vdW-DF2 on the structures' mesh, and such structures weren't sought for themselves."]}, "run_times": ["rev-vdW-DF2 single points on a crystal at several volumes in VASP, 2 runs (2 to 3 atoms): 390 to 395 s each on 16 vCPUs (AMD EPYC).", "RPBE single points on a crystal at several volumes in VASP, 2 runs (2 to 3 atoms): 23 to 37 s each on 16 vCPUs (AMD EPYC).", "BEEF-vdW single points on a crystal at several volumes in VASP, 2 runs (2 to 3 atoms): 395 to 445 s each on 16 vCPUs (AMD EPYC).", "r²SCAN+rVV10 single points on a crystal at several volumes in VASP, 2 runs (2 to 3 atoms): 148 to 367 s each on 16 vCPUs (AMD EPYC).", "a search with the learned potential PET-MAD, 5 runs (48 atoms): 44 to 73 s each on 16 vCPUs (AMD EPYC, Intel Xeon).", "rev-vdW-DF2 relaxation of a slab in VASP, with the learned potential PET-MAD choosing the steps, 11 runs (48 atoms): 270 to 655 s each on 16 vCPUs (AMD EPYC).", "rev-vdW-DF2 single point on a slab in VASP, with Bader's charges by critic2, 8 runs (48 atoms): 268 to 617 s each on 16 vCPUs (AMD EPYC, Intel Xeon).", "RPBE, BEEF-vdW and r²SCAN+rVV10 single points on a slab in VASP, 5 runs (48 atoms): 1,558 to 3,374 s each on 16 vCPUs (AMD EPYC, Intel Xeon).", "rev-vdW-DF2 test for spin in VASP, 5 runs (48 atoms): 512 to 914 s each on 16 vCPUs (AMD EPYC, Intel Xeon).", "rev-vdW-DF2 relaxation of a molecule, and its single points in four functionals, in VASP (2 atoms): 132 s on 16 vCPUs (AMD EPYC)."]}